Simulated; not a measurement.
{"material": "amorphous Sb₅₇Ge₈S₃₅", "family": "selector and phase-change alloys", "design": {"base": "Sb", "second": "Ge", "second_percent": 8, "third": "S", "third_percent": 35, "fourth": null, "fourth_percent": 0}, "nominal_atomic_percent": {"Ge": 8.0, "S": 35.0, "Sb": 57.0}, "method": "One cell of this glass, which learned potentials quenched from the melt and DFT then relaxed. One cell's values scatter about the glass's. The melts were cooled under a load, which was chosen to bring six trial glasses near their measured densities. So fast a quench leaves more disorder than a real glass has, and the composition may really crystallise or unmix. VASP then calculated the cells in r²SCAN+rVV10 at one k-point, without spin. A cell counts as relaxed if no force is over 0.15 eV/Å. A learned potential proposes how the ions follow a strain or a field, and directions in which it slides are pinned. That can leave one cell's modulus a fifth too high. The moduli are Voigt's averages, an upper bound. Neighbours are counted within 0.4 Å of the sum of their covalent radii but not across four-membered rings, and their means are over the atoms. The mean bond length averages each kind of bond's median. The formation energy is from the elements' crystals and molecules, whose runs had their own cutoff and k-meshes, with no correction. The electrons' responses are plain r²SCAN's. The spectrum is of independent electrons on a finer mesh, with the empty bands raised by HSE06's shift. Tauc's line is fitted where α is 100,000 to 400,000 per cm. The index is at 1550 nm, from that spectrum alone. The index leaves out the defects' absorption, below the Tauc gap or under 0.25 eV in r²SCAN. A nearly gapless cell's index can be a fifth from the others'.", "check_against_measurements": {"summary": "Against measurements on chalcogenide films and glasses, this method's mean error, and its root-mean-square error in a change, were: density 3% low and 4% (32 cases, and 1 with no value); Young's modulus 14% low and 20% (32 cases); index 7% high and 11% (18 cases); dielectric constant κ 4% high and 24% (8 cases, and 2 with no value); Tauc gap 22% low and 29% (27 cases). Over amorphous materials of all sorts, they were 1% high and 2% for 50 bond lengths, and 1% high and 13% for 53 coordination numbers. Between like materials the Tauc gap did no better than predicting no change. There were too few cases to judge dielectric constant κ. No formation energy or thermal conductivity was compared.", "properties": {"density": {"bar": "met", "least_change_taken_as_resolved": "10%"}, "Young's modulus": {"bar": "missed, with an error in a change of 20%, against a bar of 13% and 44% for predicting no change", "least_change_taken_as_resolved": "22%"}, "refractive index": {"bar": "missed, with an error in a change of 11%, against a bar of 3.5% and 22% for predicting no change", "least_change_taken_as_resolved": "13%"}, "mean bond length": {"bar": "missed, with an error in a change of 2.7% among films, against a bar of 2% and 22% for predicting no change", "least_change_taken_as_resolved": "4%"}, "mean coordination number": {"bar": "missed, with an error in a change of 13% (15% among films), against a bar of 10% and 69% for predicting no change", "least_change_taken_as_resolved": "17%"}}, "failed": {"Tauc gap, between like materials": "an error in a change of 29%, against a bar of 9% and 24% for predicting no change"}}, "atoms_in_the_cell": {"Ge": 8, "S": 36, "Sb": 58}, "density_g_per_cm3": 5.055, "youngs_modulus_gpa": 33.023, "mean_coordination": 2.765, "mean_bond_length_angstrom": 2.651, "formation_energy_ev_per_atom": -0.057, "refractive_index": 4.611, "tauc_gap_ev": 0.321, "bulk_modulus_gpa": 23.387, "shear_modulus_gpa": 13.056, "hse06_gap_between_levels_at_gamma_ev": 0.7, "failures": ["It gave no response to a field. The electrons didn't reach self-consistency."], "structure_from_the_learned_potential": {"cubic_cell_side_angstrom": 14.286, "positions_angstrom": {"Ge": [[0.627, 8.446, 10.435], [2.088, 13.005, 3.931], [4.915, 5.661, 5.815], [10.77, 4.026, 1.016], [2.349, 10.352, 4.039], [12.505, 13.484, 11.203], [13.94, 8.942, 5.029], [12.56, 2.512, 12.367]], "S": [[9.724, 12.169, 1.278], [4.956, 8.609, 13.116], [11.283, 1.084, 11.196], [13.847, 6.742, 5.023], [10.698, 8.548, 13.436], [11.942, 9.575, 5.73], [11.538, 12.563, 9.431], [2.617, 13.182, 1.662], [13.525, 10.019, 11.116], [2.504, 3.167, 12.624], [1.713, 2.965, 2.094], [2.75, 11.599, 12.869], [7.327, 8.901, 6.224], [1.427, 9.738, 6.18], [6.631, 4.002, 3.167], [13.558, 1.448, 14.008], [0.377, 13.838, 10.952], [3.137, 5.116, 4.503], [9.389, 8.987, 2.798], [0.175, 9.964, 3.122], [10.188, 13.714, 6.075], [11.058, 4.051, 13.095], [9.499, 5.835, 1.384], [9.53, 2.263, 1.6], [12.033, 12.238, 12.997], [2.599, 9.188, 9.689], [2.354, 0.631, 7.92], [8.016, 10.268, 11.885], [13.241, 12.796, 1.869], [0.894, 6.987, 12.089], [0.034, 4.4, 7.595], [13.643, 3.933, 11.047], [6.725, 13.859, 11.877], [13.797, 7.533, 8.698], [12.546, 4.261, 2.297], [4.384, 7.356, 7.225]], "Sb": [[5.406, 7.912, 2.673], [12.346, 8.787, 0.9], [0.306, 4.258, 0.683], [8.585, 3.477, 10.314], [3.35, 0.88, 12.91], [11.12, 6.726, 10.487], [3.742, 5.58, 2.12], [6.115, 11.342, 1.017], [8.704, 10.979, 6.1], [7.664, 0.235, 3.601], [4.947, 13.355, 6.512], [0.878, 8.579, 13.986], [6.875, 7.116, 9.649], [2.569, 2.295, 6.093], [8.599, 6.027, 11.692], [10.524, 0.527, 3.812], [10.376, 1.527, 7.487], [5.088, 0.366, 10.107], [5.616, 10.939, 12.459], [7.205, 2.67, 5.168], [5.343, 10.458, 9.166], [10.347, 7.692, 6.512], [12.664, 10.364, 8.785], [2.797, 5.216, 9.341], [6.496, 14.234, 1.008], [7.918, 4.962, 7.948], [7.655, 12.156, 8.577], [10.144, 3.103, 5.088], [1.023, 13.516, 13.4], [1.13, 6.755, 1.899], [6.559, 12.06, 4.498], [14.005, 3.029, 5.552], [2.709, 11.694, 9.687], [1.803, 12.591, 6.999], [6.457, 3.413, 13.934], [5.876, 3.13, 11.146], [4.292, 1.91, 1.109], [7.091, 6.187, 4.288], [8.473, 1.323, 13.721], [11.011, 7.027, 2.903], [1.131, 6.549, 6.995], [4.844, 5.817, 11.261], [10.075, 9.023, 9.078], [3.226, 10.924, 0.939], [8.805, 12.529, 11.232], [4.028, 0.627, 4.299], [7.014, 0.575, 7.914], [13.221, 12.926, 6.36], [6.664, 7.256, 0.092], [4.627, 3.704, 7.66], [10.86, 5.208, 8.037], [13.275, 1.205, 7.67], [13.938, 14.237, 3.851], [11.488, 13.925, 0.448], [11.263, 10.933, 2.701], [1.478, 2.844, 10.404], [4.957, 9.579, 6.365], [8.647, 9.476, 0.25]]}}, "structure_relaxed_by_dft": {"cubic_cell_side_angstrom": 14.244, "positions_angstrom": {"Ge": [[0.678, 8.323, 10.365], [2.171, 13.05, 3.816], [4.954, 5.66, 5.639], [10.703, 4.052, 0.946], [2.296, 10.28, 4.045], [12.393, 13.35, 11.298], [13.845, 8.848, 5.009], [12.479, 2.434, 12.313]], "S": [[9.505, 12.268, 1.623], [4.732, 8.748, 13.217], [11.131, 0.974, 11.265], [13.657, 6.647, 5.006], [10.645, 8.435, 13.2], [11.854, 9.442, 5.802], [11.356, 12.392, 9.573], [2.793, 13.405, 1.599], [13.6, 9.95, 11.086], [2.435, 3.36, 12.572], [1.48, 2.862, 2.158], [2.654, 11.543, 12.895], [7.5, 8.795, 5.929], [1.39, 9.536, 6.186], [6.584, 3.857, 3.112], [13.48, 1.473, 14.01], [0.299, 13.805, 10.977], [3.138, 5.174, 4.357], [9.258, 8.794, 2.704], [0.151, 9.893, 3.118], [10.379, 13.526, 5.828], [11.097, 4.102, 12.996], [9.486, 5.893, 1.268], [9.458, 2.354, 1.63], [11.999, 12.092, 13.108], [2.683, 9.033, 9.669], [2.549, 0.443, 8.016], [7.86, 10.248, 11.826], [13.22, 12.695, 1.964], [0.864, 6.799, 11.988], [14.111, 4.315, 7.502], [13.516, 3.754, 10.847], [6.592, 13.99, 11.991], [13.766, 7.489, 8.626], [12.474, 4.307, 2.257], [4.459, 7.35, 7.059]], "Sb": [[5.53, 7.861, 2.536], [12.307, 8.979, 0.681], [0.217, 4.229, 0.606], [8.656, 3.475, 10.239], [3.33, 1.144, 13.159], [11.232, 6.722, 10.596], [3.774, 5.611, 1.991], [6.142, 11.524, 0.953], [8.804, 11.008, 5.735], [7.755, 0.246, 3.561], [5.06, 13.265, 6.543], [0.807, 8.443, 13.852], [6.957, 7.092, 9.533], [2.487, 2.191, 6.212], [8.653, 5.995, 11.654], [10.64, 0.708, 3.732], [10.401, 1.175, 7.486], [4.928, 0.549, 10.259], [5.406, 11.014, 12.388], [7.061, 2.54, 5.187], [5.457, 10.537, 9.075], [10.33, 7.396, 6.624], [12.631, 10.307, 8.788], [2.831, 5.059, 9.117], [6.248, 0.236, 1.111], [8.068, 4.961, 7.856], [7.834, 12.186, 8.669], [10.377, 3.124, 5.349], [0.995, 13.606, 13.425], [1.139, 6.709, 1.853], [6.52, 12.039, 4.357], [13.551, 2.912, 5.474], [2.697, 11.511, 9.625], [1.984, 12.417, 6.934], [6.375, 3.552, 13.87], [5.901, 3.292, 11.057], [4.007, 2.482, 1.422], [7.161, 6.069, 4.135], [8.339, 1.402, 13.758], [11.141, 7.066, 2.673], [1.08, 6.397, 6.914], [4.75, 5.919, 11.048], [10.086, 8.899, 9.099], [3.245, 11.054, 0.998], [8.639, 12.601, 11.416], [4.098, 0.7, 4.404], [6.957, 0.61, 8.133], [13.377, 12.763, 6.316], [6.656, 7.418, 14.138], [4.821, 3.619, 7.42], [11.064, 5.074, 8.178], [13.303, 1.046, 7.689], [13.929, 14.215, 3.825], [11.397, 13.742, 0.659], [10.62, 10.817, 3.303], [1.497, 2.769, 10.358], [5.193, 9.564, 6.246], [8.69, 9.607, 0.044]]}}, "run_times": ["melt and quench on a learned NEP in LAMMPS, and an anneal on PET-MAD-S 1.6, 6 runs (98 to 102 atoms): 950 to 1,384 s each on 4 vCPUs (AMD EPYC).", "r²SCAN+rVV10 relaxation in VASP, 6 runs (98 to 102 atoms): 401 to 1,994 s each on 16 vCPUs (AMD EPYC, Intel Xeon).", "r²SCAN response to a field in VASP, with no result, 3 runs: 49 to 10,507 s each on 16 vCPUs (AMD EPYC, Intel Xeon).", "r²SCAN+rVV10 elastic constants in VASP, 6 runs (98 to 102 atoms): 684 to 1,472 s each on 16 vCPUs (AMD EPYC, Intel Xeon).", "HSE06 levels in VASP, 4 runs (98 to 102 atoms): 137 to 268 s each on 16 vCPUs (AMD EPYC, Intel Xeon).", "r²SCAN optical spectrum in VASP, 4 runs (98 to 102 atoms): 442 to 562 s each on 16 vCPUs (AMD EPYC).", "r²SCAN response to a field in VASP (102 atoms): 11,992 s on 16 vCPUs (AMD EPYC)."]}